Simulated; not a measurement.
{"formula": "RbKTl2I4", "space_group": "P2/m", "property": "electric field gradients and quadrupole couplings", "method": {"name": "r²SCAN+rVV10", "program": "dft", "known_error": "In our tests on 74 crystals, 83 quadrupole couplings of various elements lay typically 10% from the measured ones, and within 25% four times in five, though small ones can be far off."}, "notes": ["The gradients are for atoms at rest. Vzz is the tensor's principal value of largest size. A coupling is the size of eQVzz/h, for the isotope's tabulated quadrupole moment Q (Stone, IAEA, INDC(NDS)-0833, 2021). A site's number counts its element's sites in the structure's order.", "Spin–orbit coupling is left out, which can move the gradients at and beside Tl and I. In our tests it moved some heavy elements' by next to nothing, and Bi's in Bi₂Se₃ by over half.", "We haven't compared a gradient at Tl1 and Tl2 with measurement, so the known error doesn't cover it.", "The remaining notes are on the crystal's structure and ground state.", "Without spin–orbit coupling, the gap in r²SCAN+rVV10 of a halide of Tl or Pb is typically about 10% too narrow.", "With spin–orbit coupling a gap in r²SCAN+rVV10 is usually too narrow, so it needn't be nearer the real one than the gap without."], "caution": "Some of these results are doubtful; see the notes after them.", "values": {"sites": {"Rb": {"Vzz_1e21_V_per_m2": -0.38, "asymmetry": 0.94, "isotope": "87Rb", "quadrupole_coupling_size_MHz": 1.22, "highest_NQR_line_MHz": 0.691}, "K": {"Vzz_1e21_V_per_m2": -0.194, "asymmetry": 0.66, "isotope": "39K", "quadrupole_coupling_size_MHz": 0.283, "highest_NQR_line_MHz": 0.151}, "Tl1": {"Vzz_1e21_V_per_m2": -0.63, "asymmetry": 0.68}, "Tl2": {"Vzz_1e21_V_per_m2": -0.49, "asymmetry": 0.62}, "I1": {"Vzz_1e21_V_per_m2": -1.62, "asymmetry": 0.58, "Vzz_axis": "along its bonds to Rb and Tl", "isotope": "127I", "quadrupole_coupling_size_MHz": 27.0, "highest_NQR_line_MHz": 7.65}, "I2": {"Vzz_1e21_V_per_m2": 1.63, "asymmetry": 0.18, "Vzz_axis": "towards a neighbouring K", "isotope": "127I", "quadrupole_coupling_size_MHz": 27.1, "highest_NQR_line_MHz": 8.09}}}, "structure": {"cell": {"a": 8.641, "b": 4.984, "c": 8.68, "beta": 109.34}, "sites": [["Rb", "1a", 0, 0, 0], ["K", "1e", 0.5, 0.5, 0], ["Tl", "1f", 0, 0.5, 0.5], ["Tl", "1g", 0.5, 0, 0.5], ["I", "2m", 0.254, 0, 0.7468], ["I", "2n", 0.2575, 0.5, 0.257]], "relaxed_in": "r²SCAN+rVV10", "starting_structure": "a calculated one from the Alexandria database"}, "ground_state": {"method": "r²SCAN+rVV10", "program": "dft", "energy_above_hull_meV_per_atom": 18, "magnetic_order": "none"}, "notes_on_the_results": {"notes": ["By Löwdin's projections, I1's p orbital along the axis of Vzz holds 1.83 electrons, and the two across it 1.83 each on average; I2's p orbital along the axis of Vzz holds 1.83 electrons, and the two across it 1.83 each on average. These counts move charge from anions to cations, so they compare only between sites with like neighbours, and to about 0.03 electron. In our tests an imbalance of under 0.2 electron followed the gradient poorly.", "Where the asymmetry is near 1, Vzz's sign and axis say little."]}, "run_times": {"this_property": ["r²SCAN+rVV10 single point with electric field gradients (8 atoms, 120 k-points): 34 s on 4 vCPUs (Intel Xeon).", "r²SCAN+rVV10 single point (8 atoms, 120 k-points): 47 s on 4 vCPUs (Intel Xeon).", "Together these used 5.4 vCPU-minutes."]}}